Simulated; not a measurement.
{"formula": "LiSbF4", "space_group": "P2_13", "property": "Raman spectrum", "method": {"name": "harmonic modes at Γ, from force constants, Born charges and Raman tensors by perturbation theory in r²SCAN, with Placzek's formula for a powder's areas at 532 nm and 300 K, off resonance", "program": "The DFT code, with our own scripts for the modes, their symmetries and their areas", "known_error": "In our tests on 40 insulators, half of 110 measured Raman lines were met within 1.4%, and nine in ten within 7%; the line of largest area was the one that is measured strongest in 8 of 10 crystals (whose spectra we took from memory), and no efficiency was set against a measured one."}, "notes": ["Strongest means of largest area. Widths aren't calculated, and a narrow line may stand taller.", "Only a few kinds of bond are examined in naming a mode's motion, so it may also stretch others.", "Wavevectors q are in the reciprocal axes of the conventional cell.", "The values leave out spin–orbit coupling.", "The remaining notes are on the crystal's structure and ground state.", "The gap of a halide in r²SCAN is typically 25 to 35% too narrow, by our tests."], "caution": "Some of these results are doubtful; see the notes after them.", "structure": {"cell": {"a": 6.845}, "sites": [["Li", "4a", 0.0837, 0.0837, 0.0837], ["Sb", "4a", 0.3999, 0.3999, 0.3999], ["F", "4a", 0.928, 0.928, 0.928], ["F", "12b", 0.039, 0.6252, 0.1806]], "relaxed_in": "r²SCAN", "starting_structure": "a calculated one from the Materials Project"}, "values": {"lines_allowed_by_symmetry": 29, "strongest_line_cm-1": 568, "strongest_line_percent_of_area": 36, "strongest_line_efficiency_1e-9_per_cm_per_sr": 79, "total_efficiency_1e-9_per_cm_per_sr": 220, "lines": [{"frequency_cm-1": 35, "symmetry": "E", "area_percent_of_strongest": null, "kinetic_energy_and_motion": "Sb 70%, F 29%"}, {"frequency_cm-1": 37, "symmetry": "T", "area_percent_of_strongest": null, "kinetic_energy_and_motion": "F 54%, Sb 45%"}, {"frequency_cm-1": 73, "symmetry": "T", "area_percent_of_strongest": 18, "kinetic_energy_and_motion": "Sb 52%, F 48%"}, {"frequency_cm-1": 84, "symmetry": "E", "area_percent_of_strongest": 55, "kinetic_energy_and_motion": "F 91%"}, {"frequency_cm-1": 101, "symmetry": "A", "area_percent_of_strongest": 10, "kinetic_energy_and_motion": "Sb 71%, F 26%"}, {"frequency_cm-1": 107, "symmetry": "T", "area_percent_of_strongest": 2, "kinetic_energy_and_motion": "F 91%"}, {"frequency_cm-1": 120, "symmetry": "A", "area_percent_of_strongest": "<1", "kinetic_energy_and_motion": "F 99%"}, {"frequency_cm-1": 120, "symmetry": "T", "area_percent_of_strongest": 2, "kinetic_energy_and_motion": "F 69%, Sb 28%"}, {"frequency_cm-1": 124, "symmetry": "T", "area_percent_of_strongest": "<1", "kinetic_energy_and_motion": "F 83%"}, {"frequency_cm-1": 142, "symmetry": "E", "area_percent_of_strongest": 9, "kinetic_energy_and_motion": "F 89%"}, {"frequency_cm-1": 166, "symmetry": "T", "area_percent_of_strongest": 1, "kinetic_energy_and_motion": "F 80%, Sb 17%"}, {"frequency_cm-1": 200, "symmetry": "T", "area_percent_of_strongest": 2, "kinetic_energy_and_motion": "F 84%"}, {"frequency_cm-1": 227, "symmetry": "T", "area_percent_of_strongest": 6, "kinetic_energy_and_motion": "F 83%, Sb 16%"}, {"frequency_cm-1": 235, "symmetry": "E", "area_percent_of_strongest": 9, "kinetic_energy_and_motion": "F 96%"}, {"frequency_cm-1": 235, "symmetry": "T", "area_percent_of_strongest": "<1", "kinetic_energy_and_motion": "F 92%"}, {"frequency_cm-1": 237, "symmetry": "A", "area_percent_of_strongest": 7, "kinetic_energy_and_motion": "F 74%, Sb 17%"}, {"frequency_cm-1": 269, "symmetry": "T", "area_percent_of_strongest": 1, "kinetic_energy_and_motion": "F 92%"}, {"frequency_cm-1": 272, "symmetry": "A", "area_percent_of_strongest": 1, "kinetic_energy_and_motion": "F 95%"}, {"frequency_cm-1": 289, "symmetry": "T", "area_percent_of_strongest": 12, "kinetic_energy_and_motion": "F 95%"}, {"frequency_cm-1": 420, "symmetry": "E", "area_percent_of_strongest": 21, "kinetic_energy_and_motion": "Li 71%, F 21%"}, {"frequency_cm-1": 422, "symmetry": "T", "area_percent_of_strongest": "<1", "kinetic_energy_and_motion": "Li 79%; stretches Li–F"}, {"frequency_cm-1": 442, "symmetry": "T", "area_percent_of_strongest": 1, "kinetic_energy_and_motion": "Li 71%, F 21%"}, {"frequency_cm-1": 476, "symmetry": "A", "area_percent_of_strongest": "<1", "kinetic_energy_and_motion": "Li 82%, F 17%; stretches Li–F"}, {"frequency_cm-1": 489, "symmetry": "T", "area_percent_of_strongest": "<1", "kinetic_energy_and_motion": "Li 80%, F 18%; stretches Li–F"}, {"frequency_cm-1": 520, "symmetry": "T", "area_percent_of_strongest": 2, "kinetic_energy_and_motion": "F 75%, Li 22%; stretches Li–F"}, {"frequency_cm-1": 520, "symmetry": "E", "area_percent_of_strongest": 11, "kinetic_energy_and_motion": "F 74%, Li 22%; stretches Li–F"}, {"frequency_cm-1": 531, "symmetry": "T", "area_percent_of_strongest": 2, "kinetic_energy_and_motion": "F 88%"}, {"frequency_cm-1": 568, "symmetry": "A", "area_percent_of_strongest": 100, "kinetic_energy_and_motion": "F 89%"}, {"frequency_cm-1": 586, "symmetry": "T", "area_percent_of_strongest": 2, "kinetic_energy_and_motion": "F 80%; stretches Li–F"}], "optical_modes_by_where_symmetry_allows_them": {"Raman": "6A + 6E", "Raman and infrared": "17T"}, "mean_electronic_permittivity": 2.55}, "ground_state": {"method": "r²SCAN", "program": "dft", "energy_above_hull_meV_per_atom": 0, "magnetic_order": "none"}, "notes_on_the_results": {"notes": ["Its lines under 50 cm⁻¹ aren't counted among the strongest, in the shares or in the efficiencies. They lie close to the laser's own line, and their areas go nearly as the inverse square of an unsure frequency. As calculated, and in percent of the strongest line above 50 cm⁻¹, those areas are 857 at 35 and 42 at 37 cm⁻¹.", "In the vibration at 568 cm⁻¹, with the largest move of an atom taken as 0.1 Å, the first-order changes of length include −0.02 to +0.11 Å for Li–F (1.84 to 1.85 Å long) and −0.11 Å for Sb–F (1.97 Å long).", "For the three strongest lines above 50 cm⁻¹, the sites with at least 15% of the kinetic energy are: F2 (88%) in the A line at 568 cm⁻¹; F1 (48%) and F2 (43%) in the E line at 84 cm⁻¹; Li (71%) and F2 (19%) in the E line at 420 cm⁻¹. An element's sites are numbered in the structure's order.", "The polar mode at 37 cm⁻¹ is so soft that a small error in the forces would move it far.", "Polar modes are given at their transverse frequencies, with only the Raman area that is scattered within about 15 cm⁻¹ of those. Their longitudinal and oblique waves scatter at other frequencies, up to 646 cm⁻¹, and are left out of the lines, the total and the shares.", "Its harmonic spectrum, by frozen waves, has a mode of 17i cm⁻¹ at q = (1/3, 1/3, 0), so the crystal may distort at 0 K, and all of this is for the undistorted structure.", "The remaining notes are on the crystal's structure and ground state.", "Learned potentials relaxed some other structures of this formula and put them higher, and DFT didn't calculate them, so one may still be lower."]}, "run_times": {"this_property": ["r²SCAN DFPT Γ-point phonons, permittivity and Born charges with their ground state (24 atoms, 32 k-points, further k-points of its own for the field's response): 36 s on 16 vCPUs (AMD EPYC).", "r²SCAN DFPT Raman tensors and χ⁽²⁾ with their ground state (24 atoms, 3×3×3 k-mesh, further k-points of its own for the field's response): 26 s on 16 vCPUs (AMD EPYC).", "Together these used 17 vCPU-minutes."]}}